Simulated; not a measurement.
{"formula": "La2Pd4Ge3Bi", "space_group": "P-4m2", "property": "relaxed structure and formation energy", "method": {"name": "r²SCAN", "program": "our DFT code", "known_error": "On alloys and other crystals with few anions or none in our tests, it missed measured formation enthalpies by 0.05 eV per atom and volumes by 1.5% on average. Its competing phases and elements may have used any of our builds. Put on one zero, their energies agreed within 0.13 meV per atom in nine of ten, but about one magnetic run in fifty ended in another state."}, "notes": ["A learned potential took the relaxation's first steps, and DFT finished it. No distortion of lower symmetry was looked for, except any that an order of spins or orbitals brings, so the crystal may be unstable against one.", "The values with spin–orbit coupling rest on a further run, with no atom moved. All the others leave it out. In our tests on six compounds, our DFT code and VASP differed by 0.01 eV per atom on average in the coupling's effect on the formation energy.", "The hull is built from a list of measured and predicted phases of these elements, in the same method. Most of those were relaxed by a learned potential and then loosely by DFT, which in a few left the potential's cell as it was.", "In our tests the cohesive energies of 22 transition metals missed by 0.4 eV per atom on average, and a compound carries its elements' errors in proportion.", "Without spin–orbit coupling, which lowers free atoms of Tl, Pb, Bi and Po, the cohesive energy is too high.", "The states at the Fermi level are averaged over about 0.1 eV.", "A label such as Pd1 counts that element's sites, in the structure's order.", "Our list of phases has no other structure of this formula, so none was compared."], "values": {"formation_energy_eV_per_atom": -0.802, "energy_above_hull_meV_per_atom": 62, "cohesive_energy_eV_per_atom": 4.62, "band_gap_eV": 0.0, "states_at_fermi_level_per_eV_per_atom": 0.57, "unenhanced_sommerfeld_coefficient_mJ_per_K2_per_mol_of_atoms": 1.35, "density_g_per_cm3": 9.01, "volume_Å3_per_atom": 20.83, "magnetic_order": "none", "formation_energy_with_spin_orbit_eV_per_atom": -0.789, "band_gap_with_spin_orbit_eV": 0.0, "states_at_fermi_level_with_spin_orbit_per_eV_per_atom": 0.57, "dimensions_of_bonding": 3, "is_polar": false, "nearest_neighbours_Å": {"Pd–Ge": 2.46, "Pd–Bi": 2.73, "La–Pd": 3.33}, "neighbours": {"La": "8 Pd (4 at 3.33 and 4 at 3.36 Å), 6 Ge (4 at 3.36 and 2 at 3.59 Å) and 2 Bi at 3.59 Å [1 more Ge at 3.76 Å]", "Pd1 and Pd2": "4 Ge at 2.55 Å, 4 Pd at 3.13 Å and 4 La at 3.33 Å", "Pd3": "3 Ge (1 at 2.46 and 2 at 2.73 Å), 2 Bi at 2.73 Å and 4 La at 3.36 Å", "Ge1": "4 Pd at 2.73 Å, 4 Bi at 3.13 Å and 4 La at 3.59 Å [distorted cuboctahedron]", "Ge2": "5 Pd (1 at 2.46 and 4 at 2.55 Å) and 4 La at 3.36 Å [1 more La at 3.76 Å]", "Bi": "4 Pd at 2.73 Å, 4 Ge at 3.13 Å and 4 La at 3.59 Å [distorted cuboctahedron]"}, "lowest_mixture_of_other_formulas": [{"formula": "LaPd2Ge2", "space_group": "I4/mmm", "share_of_atoms": 0.667, "formation_energy_eV_per_atom": -0.886, "structure_is_from": "the Materials Project"}, {"formula": "LaPdBi", "space_group": "F-43m", "share_of_atoms": 0.2, "formation_energy_eV_per_atom": -1.103, "structure_is_from": "the Materials Project"}, {"formula": "Pd2Ge", "space_group": "P-62m", "share_of_atoms": 0.1, "formation_energy_eV_per_atom": -0.522, "structure_is_from": "the Materials Project"}, {"formula": "Bi", "share_of_atoms": 0.033}], "energy_above_that_mixture_meV_per_atom": 62}, "structure": {"cell": {"a": 4.425, "c": 10.638}, "sites": [["La", "2g", 0, 0.5, 0.2341], ["Pd", "1a", 0, 0, 0], ["Pd", "1b", 0.5, 0.5, 0], ["Pd", "2g", 0, 0.5, 0.6502], ["Ge", "1c", 0.5, 0.5, 0.5], ["Ge", "2g", 0, 0.5, 0.881], ["Bi", "1d", 0, 0, 0.5]], "relaxed_in": "r²SCAN", "before_relaxation": {"source": "a calculated one from the Alexandria database", "space_group": "P-4m2", "cell": {"a": 4.451, "c": 10.705}, "sites": [["La", "2g", 0, 0.5, 0.2326], ["Pd", "1a", 0, 0, 0], ["Pd", "1b", 0.5, 0.5, 0], ["Pd", "2g", 0, 0.5, 0.6509], ["Ge", "1c", 0.5, 0.5, 0.5], ["Ge", "2g", 0, 0.5, 0.8811], ["Bi", "1d", 0, 0, 0.5]]}}, "notes_on_the_results": {"notes": ["The formation energy is relative to double hcp La, fcc Pd (ferromagnetic in r²SCAN, unlike the real metal; the moments lower that metal by about 10 meV per Pd atom), diamond Ge and rhombohedral Bi.", "No lower state came from starting with parallel or opposed spins."]}, "run_times": {"relaxation_and_ground_state": ["The learned potential PET-MAD, first guess at the structure, which DFT may not use (10 atoms): 20 s on 4 vCPUs (AMD EPYC).", "Our DFT code, r²SCAN single point, 9 runs: from 19 s (10 atoms, 75 k-points, spin-polarised) to 83 s (10 atoms, 432 k-points) on 4 vCPUs (AMD EPYC), summing to 5.6 min.", "Our DFT code, r²SCAN single point, 2 runs (20 atoms, 72 k-points, spin-polarised, light settings): 20 to 27 s each on 16 vCPUs (AMD EPYC).", "Our DFT code, r²SCAN relaxation, 2 runs (10 atoms): 13 s (192 k-points, 7 steps) and 19 s (432 k-points, 5 steps) on 16 vCPUs (AMD EPYC).", "Our DFT code, r²SCAN single point with band energies (10 atoms, 256 k-points, bands at 121 k-points): 16 s on 16 vCPUs (AMD EPYC).", "Our DFT code, r²SCAN single point with density of states (10 atoms, 147 k-points, 1,176-point k-mesh for the density of states): 14 s on 16 vCPUs (AMD EPYC).", "Our DFT code, r²SCAN+SOC single point with density of states (10 atoms, 147 k-points, 1,176-point k-mesh for the density of states): 42 s on 16 vCPUs (AMD EPYC).", "Together these used 64 vCPU-minutes."]}}